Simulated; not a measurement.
{"formula": "K2TlCdF5", "space_group": "Immm", "property": "band gap", "method": {"name": "HSE06, without phonons or spin–orbit coupling, but for the values that name the coupling", "program": "dft", "known_error": "In our tests on ten halides of Tl or Pb, HSE06 without spin–orbit coupling missed the measured gap by 0.3 eV on average, either way."}, "notes": ["The change that spin–orbit coupling makes to the gap is from HSE06 made self-consistent with it.", "In our tests on five halides of Tl or Pb, HSE06's gap with the coupling was 0.4 to 1.0 eV narrower than the measured one.", "Coordinates of k are in the reciprocal axes of the conventional cell."], "values": {"band_gap_eV": 6.01, "gap_type": "indirect", "valence_top_at": "zone-boundary point k = (0.5, 0.5, 0)", "conduction_bottom_at": "zone-boundary point k = (0, 0, 1)", "least_direct_gap_eV": 6.16, "least_direct_gap_at": "zone-boundary point k = (0, 0.5, 0.5)", "band_gap_with_spin_orbit_eV": 5.76, "least_direct_gap_with_spin_orbit_eV": 5.88}, "structure": {"cell": {"a": 4.304, "b": 6.208, "c": 12.609}, "sites": [["K", "4i", 0, 0, 0.2883], ["Tl", "2b", 0, 0.5, 0.5], ["Cd", "2d", 0.5, 0, 0.5], ["F", "2c", 0.5, 0.5, 0], ["F", "8l", 0, 0.2562, 0.1294]], "relaxed_in": "r²SCAN", "starting_structure": "a calculated one from the Alexandria database"}, "ground_state": {"method": "r²SCAN", "program": "dft", "energy_above_hull_meV_per_atom": 39, "band_gap_eV": 4.74, "band_gap_with_spin_orbit_eV": 4.49, "magnetic_order": "none"}, "run_times": {"this_property": ["HSE06 single point with band energies, 2 runs (9 atoms): 5 s (32 k-points, bands at 1 k-point) and 12 s (36 k-points, bands at 4 k-points) on 16 vCPUs.", "HSE06+SOC single point with band energies (9 atoms, 32 k-points, bands at 1 k-point): 57 s on 16 vCPUs (Intel Xeon).", "Together these used 20 vCPU-minutes."]}}